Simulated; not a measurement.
{"formula": "KTlTiF6", "space_group": "P312", "property": "Bader charges", "method": {"name": "r²SCAN, with Bader's analysis of the density", "program": "our DFT code", "known_error": "In our tests on over 100 crystals, our DFT code's and VASP's mean charges of an element differed by 0.01 e in the median, and by about 0.3 e at most, in perchlorates, where our DFT code's match a calculation with all the electrons."}, "notes": ["A Bader charge is not an oxidation state: in a salt it's usually smaller, and in an alloy it also counts how the atoms share the space.", "Our own script averages the atoms' charges, and gives any maximum of the density on a bond between two like atoms of a non-metal or metalloid to those atoms.", "The values leave out spin–orbit coupling.", "The remaining notes are on the crystal's structure and ground state.", "The gap of a halide in r²SCAN is typically 25 to 35% too narrow, by our tests."], "values": {"mean_charges_e": {"K": 0.91, "Tl": 0.93, "Ti": 2.54, "F": -0.73}, "mean_basin_volumes_Å3": {"K": 19.8, "Tl": 33.4, "Ti": 6.5, "F": 17.1}}, "structure": {"cell": {"a": 6.212, "c": 5.147}, "sites": [["K", "1a", 0, 0, 0], ["Tl", "1d", "1/3", "2/3", 0.5], ["Ti", "1e", "2/3", "1/3", 0], ["F", "6l", 0.4173, 0.0842, 0.7936]], "relaxed_in": "r²SCAN", "starting_structure": "a calculated one from the Alexandria database"}, "ground_state": {"method": "r²SCAN", "program": "our DFT code", "energy_above_hull_meV_per_atom": 50, "magnetic_order": "none"}, "notes_on_the_results": {"notes": ["The basins leave out 6% of the cell, where the density is under 0.001 electrons per bohr³."]}, "run_times": {"this_property": ["Our DFT code, r²SCAN single point with Bader charges (9 atoms, 252 k-points): 19 s on 4 vCPUs (Intel Xeon)."]}}